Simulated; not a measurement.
{"formula": "BaCeI2Br2", "space_group": "C2/c", "property": "Bader charges", "method": {"name": "r²SCAN+U (U = 1 eV on Ce), with Bader's analysis of the density", "program": "our DFT code", "known_error": "In our tests on over 100 crystals, our DFT code's and VASP's mean charges of an element differed by 0.01 e in the median, and by about 0.3 e at most, in perchlorates, where our DFT code's match a calculation with all the electrons."}, "notes": ["A Bader charge is not an oxidation state: in a salt it's usually smaller, and in an alloy it also counts how the atoms share the space.", "Our own script averages the atoms' charges, and gives any maximum of the density on a bond between two like atoms of a non-metal or metalloid to those atoms.", "The values leave out spin–orbit coupling.", "The remaining notes are on the crystal's structure and ground state.", "In our tests on UO₂, CeO₂ and CeF₃, the gap in r²SCAN+U was about 1 to 3 eV too narrow (against the measured gaps in Chen and Kaltsoyannis, J. Phys. Chem. C 126, 11426, 2022; Lukens et al., Chemical Science, 2023; and Itoh et al., Journal of Luminescence, 2009).", "r²SCAN+U can choose the wrong magnetic order, or give one to a crystal that really has none."], "caution": "The crystal's structure or ground state is in some doubt; see the notes after the results.", "structure": {"cell": {"a": 10.246, "b": 14.973, "c": 7.297, "beta": 124.58}, "sites": [["Ba", "4e", 0, 0.1259, 0.25], ["Ce", "4e", 0, 0.5002, 0.25], ["I", "8f", 0.1169, 0.3211, 0.5955], ["Br", "8f", 0.2064, 0.0535, 0.7673]], "relaxed_in": "r²SCAN+U (U = 1 eV on Ce)", "starting_structure": "a calculated one, made by putting other elements into a structure from the Materials Project or the Crystallography Open Database and relaxing it with the learned potential PET-OMat"}, "values": {"mean_charges_e": {"Ba": 1.55, "Ce": 1.45, "I": -0.72, "Br": -0.78}, "mean_basin_volumes_Å3": {"Ba": 28.1, "Ce": 23.7, "I": 49.2, "Br": 37.8}}, "ground_state": {"method": "r²SCAN+U", "program": "our DFT code", "energy_above_hull_meV_per_atom": 2, "magnetic_order": "antiferromagnetic"}, "notes_on_the_results": {"notes": ["The remaining notes are on the crystal's structure and ground state.", "One compound that might be among its lowest competing phases, Ba₉Ce₆Br₃₄ (structure by analogy, space group I4/m, with 49 atoms in its primitive cell), went uncalculated, so the energy above the hull may be too low.", "The ground state's band edges weren't searched for again with spin–orbit coupling, so its gap with that may be too wide."]}, "run_times": {"this_property": ["Our DFT code, r²SCAN+U single point with Bader charges (24 atoms, 144 k-points, spin-polarised): 7.7 min on 32 vCPUs (Intel Xeon)."]}}